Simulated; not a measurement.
{"material": "amorphous SiO₂/largely crystalline HfO₂ with an oxide layer of 50% Pb and 50% Sr", "family": "dipole layers between amorphous silica and largely crystalline hafnia", "design": {"dopant": "Sr", "codopant": "Pb", "share": 50}, "added_cations_1e14_per_cm2": {"Pb": 3.63, "Sr": 3.63}, "method": "Learned potentials made this structure. NEP89 quenched the two films, and PET-MAD relaxed them, and then, with every mass set to 25 u, melted the middle of the stack at 5000 K, held it at 3200 K for 4.5 ps, cooled it to 1400 K in 9 ps and then to 100 K, and relaxed it. r²SCAN at 500 eV (PAW, Γ point, dipole correction) then relaxed it for up to 12 steps, towards 0.12 eV/Å. Atoms tagged 0 stayed where the potentials put them, and those tagged 2 moved as one body. The undoped stacks' and crystalline oxides' values were calculated beforehand in the DFT code, with the same PAW files. A threshold shift is the vacuum step of a blank, which is the same stack with a layer of HfO₂, less this stack's.", "check_against_measurements": "This method missed its check: for six elements, differences between mean shifts were 0.32 V off, where 0.25 was allowed and predicting no change gives 0.44. That supports a large change's direction, and not its size. The other quantities are unchecked. No measured shift was compared for Pb. Measured with Sr alone, in other stacks: the most negative of five caps of unknown dose (Kirsch et al., Applied Physics Letters, 2008), whose shifts were 0.25 to 0.6 V in size (Sivasubramani et al., VLSI Symposium 2007).", "limits": "There is no silicon channel, gate metal or fixed charge, and the layer was put at the interface by hand. The potentials have no explicit long-range electrostatics. PET-MAD's energies favour large dipoles more than r²SCAN's do, so it probably exaggerates differences between layers. The slab's free faces can set its gap. The melt's height is fixed by an assumed volume for each oxide, which the added thickness mostly repeats.", "note": "This is one small glass. Its step scatters from glass to glass by 0.6 to 1.2 V, depending on the layer, so only the mean of many is a prediction. A state's shares are as the DFT code divides it among the atoms, and another division would give other shares.", "zero_of_the_shifts": "The blank only adds HfO₂ to HfO₂, which should shift nothing, yet its vacuum step lies 0.26 ± 0.05 V from that of the stack with no layer, for an unknown cause. So the zero of these shifts is unsure by about that much, and those from the blank were mostly more negative than the measured ones.", "threshold_shift_of_all_cells_V": {"mean": -1.064, "standard_error": 0.081, "cells": 126, "mean_from_the_stack_with_no_layer": -0.791}, "r2SCAN": {"vacuum_step_hafnia_less_silica_eV": 0.436, "slab_gap_eV": 3.541, "highest_filled_state_shares": {"O": 0.95, "Si": 0.0, "Hf": 0.05, "Pb": 0.0, "Sr": 0.0}, "lowest_empty_state_shares": {"O": 0.45, "Si": 0.06, "Hf": 0.01, "Pb": 0.47, "Sr": 0.02}, "threshold_shift_V": -1.898, "largest_force_left_eV_per_angstrom": 0.054, "dopants": {"Pb": {"effective_coordination_number": 3.06, "oxygen_bond_angstrom": 2.295, "share_of_its_oxygens_on_Si": 0.69, "share_of_its_oxygens_on_Hf": 0.46}, "Sr": {"effective_coordination_number": 5.27, "oxygen_bond_angstrom": 2.518, "share_of_its_oxygens_on_Si": 0.45, "share_of_its_oxygens_on_Hf": 0.75}}, "Si_O_Si_bridges": 41, "oxygens_on_one_Si": 14, "O_O_bonds": 0}, "structure_from_the_learned_potentials": {"cell_angstrom": [10.5, 10.5, 30.0], "elements": "O Si O O O O O O O O O O O Si Si Si O O Si Si O O O O Si Si O Si Si O Si O Si O O O O Si O Si Si O O O Si O O O O O Si O O O O O O O Si O Si O Si O O Si Si Si Si O O O Hf O O Hf Hf O O O O O O O O O O O O Hf O O O Hf O Hf O O O O O O Hf O Hf O O Hf Hf Hf O O Hf O O O Hf Hf O O O O Hf O Hf Hf O Hf O Hf O Hf O O Hf Hf O O O Hf O O O Hf O O Pb O Pb Pb O Sr Sr O O O Pb Sr Sr O", "tags": "0110011100010000110011011111000110010011100000101001011000011110001100111112112222211121222111121121222111221121222211221121212211222112221112121111111111111111", "positions_angstrom": [[9.02, 7.674, 6.365], [9.856, 7.623, 13.62], [3.414, 7.234, 10.942], [6.569, 7.898, 8.974], [5.704, 0.952, 8.016], [8.799, 7.435, 10.424], [4.807, 2.157, 15.65], [2.319, 1.361, 10.45], [7.184, 9.766, 6.427], [5.627, 4.313, 5.798], [6.888, 3.154, 7.683], [9.802, 4.87, 10.469], [9.786, 10.264, 6.324], [10.114, 6.482, 6.703], [3.222, 9.884, 6.645], [6.782, 3.162, 6.055], [9.6, 6.333, 12.637], [1.728, 2.635, 14.138], [4.653, 4.762, 7.064], [9.652, 3.538, 6.339], [5.844, 6.264, 10.765], [0.84, 7.068, 10.84], [3.261, 10.345, 8.197], [5.606, 2.652, 10.121], [4.369, 5.705, 14.552], [2.109, 7.698, 10.098], [3.808, 2.348, 12.317], [9.893, 6.425, 11.051], [9.175, 4.836, 8.961], [6.327, 1.685, 5.564], [5.993, 0.391, 6.492], [7.695, 9.682, 10.891], [1.654, 9.891, 16.988], [0.166, 2.249, 6.198], [3.303, 5.57, 6.64], [0.783, 5.068, 14.976], [5.41, 5.811, 8.03], [2.508, 6.942, 7.057], [0.165, 10.027, 16.407], [5.018, 3.189, 11.552], [7.921, 8.592, 9.698], [2.224, 7.022, 8.649], [3.272, 8.268, 6.564], [9.987, 6.098, 8.295], [8.67, 9.215, 6.855], [1.891, 0.118, 6.023], [5.782, 5.259, 15.176], [4.352, 3.371, 7.901], [6.228, 3.279, 12.633], [10.084, 5.055, 5.892], [0.534, 0.724, 6.727], [9.708, 3.327, 13.583], [1.067, 7.062, 6.345], [0.139, 2.769, 16.915], [4.144, 4.581, 11.374], [8.748, 9.251, 8.477], [8.274, 3.358, 5.483], [9.363, 3.619, 7.922], [5.638, 2.512, 8.489], [3.305, 6.296, 15.585], [8.625, 10.14, 12.193], [4.546, 6.526, 13.151], [0.64, 3.973, 13.814], [4.597, 10.316, 5.924], [0.81, 0.624, 8.356], [6.348, 6.304, 9.23], [2.826, 3.37, 13.112], [4.452, 6.182, 11.572], [2.168, 0.381, 9.246], [7.698, 5.417, 9.225], [10.02, 0.316, 11.683], [1.945, 9.335, 10.107], [9.007, 10.299, 20.316], [7.638, 7.042, 17.303], [5.858, 0.701, 18.415], [1.953, 0.745, 24.084], [2.123, 10.269, 20.444], [1.53, 6.534, 19.952], [3.702, 7.144, 24.516], [3.702, 9.951, 24.457], [7.201, 9.953, 24.464], [7.204, 1.894, 24.515], [3.703, 4.702, 24.462], [9.532, 7.226, 15.152], [7.342, 8.809, 20.862], [3.866, 5.529, 19.465], [8.943, 4.748, 22.508], [0.168, 8.908, 20.845], [8.952, 7.47, 22.7], [8.952, 0.748, 24.087], [5.451, 9.996, 22.503], [8.948, 8.94, 18.77], [2.624, 0.686, 16.987], [5.404, 10.093, 20.248], [6.848, 5.897, 20.216], [1.953, 5.996, 24.089], [9.223, 6.474, 19.582], [5.761, 3.518, 18.616], [8.942, 9.997, 22.502], [3.742, 0.76, 20.138], [7.201, 4.704, 24.47], [5.452, 4.748, 22.507], [5.454, 0.746, 24.088], [7.194, 3.406, 20.862], [7.317, 7.555, 19.213], [3.638, 8.819, 20.829], [3.703, 1.892, 24.514], [0.204, 3.332, 22.988], [5.333, 4.492, 20.242], [2.156, 4.68, 20.319], [1.95, 4.744, 22.506], [1.654, 9.309, 18.593], [3.705, 8.582, 22.986], [1.954, 2.217, 22.697], [5.453, 7.469, 22.703], [1.95, 9.992, 22.501], [0.223, 7.694, 19.136], [8.708, 4.796, 20.453], [0.201, 9.952, 24.454], [0.204, 7.144, 24.514], [3.802, 4.202, 14.121], [7.692, 3.047, 15.699], [0.203, 8.581, 22.984], [5.596, 8.565, 18.877], [7.203, 3.337, 22.991], [10.48, 2.55, 18.861], [7.204, 7.146, 24.517], [3.704, 3.333, 22.988], [0.078, 3.823, 20.744], [6.075, 3.308, 14.771], [0.205, 1.893, 24.513], [8.952, 5.998, 24.092], [5.455, 2.22, 22.702], [8.754, 3.728, 18.754], [1.386, 7.078, 15.509], [5.454, 5.997, 24.092], [8.953, 2.221, 22.7], [0.202, 4.702, 24.46], [7.156, 0.787, 20.595], [7.123, 2.129, 19.076], [3.707, 3.499, 20.973], [1.953, 7.466, 22.699], [0.406, 0.938, 20.168], [7.202, 8.586, 22.988], [8.878, 1.148, 18.677], [8.906, 8.848, 13.149], [8.399, 8.852, 16.397], [7.921, 0.8, 13.078], [4.839, 0.141, 16.524], [8.566, 2.571, 11.802], [2.446, 8.68, 16.223], [8.996, 5.052, 16.552], [9.462, 1.45, 15.394], [0.622, 6.884, 17.307], [1.812, 3.471, 18.823], [0.937, 7.969, 13.696], [1.664, 0.073, 12.227], [2.603, 3.104, 16.608], [3.51, 7.514, 18.398], [1.632, 4.338, 12.51]]}, "structure_after_r2SCAN": {"cell_angstrom": [10.5, 10.5, 30.0], "elements": "O Si O O O O O O O O O O O Si Si Si O O Si Si O O O O Si Si O Si Si O Si O Si O O O O Si O Si Si O O O Si O O O O O Si O O O O O O O Si O Si O Si O O Si Si Si Si O O O Hf O O Hf Hf O O O O O O O O O O O O Hf O O O Hf O Hf O O O O O O Hf O Hf O O Hf Hf Hf O O Hf O O O Hf Hf O O O O Hf O Hf Hf O Hf O Hf O Hf O O Hf Hf O O O Hf O O O Hf O O Pb O Pb Pb O Sr Sr O O O Pb Sr Sr O", "tags": "0110011100010000110011011111000110010011100000101001011000011110001100111112112222211121222111121121222111221121222211221121212211222112221112121111111111111111", "positions_angstrom": [[9.02, 7.674, 6.365], [9.8, 7.603, 13.605], [3.414, 7.228, 10.938], [6.569, 7.898, 8.974], [5.704, 0.952, 8.016], [8.803, 7.433, 10.406], [4.772, 2.077, 15.575], [2.334, 1.346, 10.453], [7.184, 9.766, 6.427], [5.627, 4.313, 5.798], [6.888, 3.154, 7.683], [9.813, 4.871, 10.456], [9.786, 10.264, 6.324], [10.114, 6.482, 6.703], [3.222, 9.884, 6.645], [6.782, 3.162, 6.055], [9.565, 6.312, 12.616], [1.736, 2.571, 14.125], [4.653, 4.762, 7.064], [9.652, 3.538, 6.339], [5.847, 6.276, 10.763], [0.835, 7.067, 10.834], [3.261, 10.345, 8.197], [5.615, 2.641, 10.11], [4.334, 5.667, 14.544], [2.109, 7.695, 10.102], [3.823, 2.324, 12.285], [9.89, 6.422, 11.046], [9.175, 4.836, 8.961], [6.327, 1.685, 5.564], [5.993, 0.391, 6.492], [7.666, 9.682, 10.867], [1.566, 9.815, 16.932], [0.166, 2.249, 6.198], [3.303, 5.57, 6.64], [0.719, 5.007, 14.912], [5.41, 5.811, 8.03], [2.508, 6.942, 7.057], [0.108, 9.945, 16.287], [5.015, 3.19, 11.537], [7.917, 8.586, 9.697], [2.224, 7.022, 8.649], [3.272, 8.268, 6.564], [9.987, 6.098, 8.295], [8.67, 9.215, 6.855], [1.891, 0.118, 6.023], [5.735, 5.222, 15.188], [4.352, 3.371, 7.901], [6.234, 3.283, 12.603], [10.084, 5.055, 5.892], [0.534, 0.724, 6.727], [9.716, 3.214, 13.506], [1.067, 7.062, 6.345], [0.055, 2.692, 16.857], [4.152, 4.575, 11.317], [8.748, 9.251, 8.477], [8.274, 3.358, 5.483], [9.363, 3.619, 7.922], [5.638, 2.512, 8.489], [3.225, 6.23, 15.534], [8.614, 10.111, 12.167], [4.547, 6.494, 13.143], [0.63, 3.885, 13.779], [4.597, 10.316, 5.924], [0.81, 0.624, 8.356], [6.348, 6.304, 9.23], [2.822, 3.31, 13.101], [4.451, 6.169, 11.566], [2.168, 0.381, 9.246], [7.698, 5.417, 9.225], [10.028, 0.228, 11.647], [1.947, 9.326, 10.088], [8.844, 10.228, 20.244], [7.524, 6.979, 17.224], [5.712, 0.618, 18.328], [1.782, 0.673, 24.008], [1.965, 10.211, 20.383], [1.383, 6.473, 19.901], [3.531, 7.072, 24.44], [3.531, 9.879, 24.38], [7.03, 9.881, 24.388], [7.033, 1.822, 24.438], [3.532, 4.63, 24.385], [9.47, 7.181, 15.119], [7.194, 8.735, 20.774], [3.691, 5.427, 19.365], [8.772, 4.676, 22.432], [-0.0, 8.842, 20.768], [8.781, 7.398, 22.624], [8.781, 0.676, 24.01], [5.28, 9.924, 22.426], [8.807, 8.877, 18.683], [2.558, 0.595, 16.937], [5.243, 10.024, 20.176], [6.68, 5.817, 20.113], [1.782, 5.924, 24.012], [9.069, 6.409, 19.533], [5.586, 3.428, 18.535], [8.771, 9.925, 22.426], [3.586, 0.693, 20.063], [7.03, 4.632, 24.394], [5.281, 4.676, 22.431], [5.283, 0.675, 24.012], [7.029, 3.333, 20.774], [7.167, 7.481, 19.14], [3.481, 8.752, 20.736], [3.532, 1.82, 24.438], [0.033, 3.261, 22.912], [5.161, 4.414, 20.162], [1.991, 4.607, 20.266], [1.779, 4.672, 22.43], [1.491, 9.253, 18.529], [3.534, 8.51, 22.909], [1.783, 2.145, 22.62], [5.282, 7.397, 22.627], [1.779, 9.921, 22.425], [0.074, 7.62, 19.09], [8.536, 4.722, 20.38], [0.03, 9.88, 24.378], [0.033, 7.072, 24.438], [3.806, 4.165, 14.065], [7.655, 3.008, 15.627], [0.032, 8.509, 22.908], [5.46, 8.5, 18.797], [7.032, 3.266, 22.915], [10.326, 2.482, 18.804], [7.033, 7.074, 24.44], [3.533, 3.261, 22.912], [-0.094, 3.75, 20.666], [6.024, 3.273, 14.747], [0.034, 1.821, 24.437], [8.78, 5.926, 24.015], [5.284, 2.148, 22.626], [8.602, 3.661, 18.672], [1.31, 7.019, 15.486], [5.283, 5.925, 24.016], [8.782, 2.149, 22.624], [0.031, 4.63, 24.383], [6.994, 0.718, 20.517], [6.969, 2.06, 18.999], [3.541, 3.428, 20.896], [1.782, 7.395, 22.622], [0.247, 0.871, 20.1], [7.031, 8.514, 22.912], [8.722, 1.076, 18.591], [8.84, 8.812, 13.118], [8.269, 8.796, 16.354], [7.918, 0.79, 13.026], [4.746, 0.032, 16.429], [8.52, 2.554, 11.76], [2.378, 8.589, 16.206], [8.94, 5.004, 16.525], [9.389, 1.367, 15.362], [0.511, 6.8, 17.257], [1.654, 3.391, 18.781], [0.877, 7.964, 13.674], [1.648, 0.02, 12.247], [2.576, 3.003, 16.655], [3.364, 7.462, 18.418], [1.628, 4.255, 12.478]]}, "run_times": ["melt and quench of 2 cells with the learned potential PET-MAD, 64 runs (160 atoms): 3,573 to 6,079 s each on 4 vCPUs (AMD EPYC, Intel Xeon).", "r²SCAN relaxation, 128 runs (160 atoms): 104 to 586 s each on 16 vCPUs (AMD EPYC, Intel Xeon).", "HSE06 single point, 4 runs (160 atoms): 405 to 635 s each on 16 vCPUs (AMD EPYC)."]}